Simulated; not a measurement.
{"formula": "HgS", "space_group": "P3_221", "property": "Seebeck coefficient against doping and temperature", "of": {"carriers": "holes"}, "method": {"name": "Boltzmann equation at a constant relaxation time, on r²SCAN's bands with spin–orbit coupling and without rVV10", "program": "The DFT code and BoltzTraP2 26.3.1", "known_error": "In our only tests with gaps over 1 eV in r²SCAN, on three oxides and TiCoSb, whose gaps reach 2.2 eV, it fell short of all 14 measured coefficients, typically by a third. Our checks add no k-points between the lines that a note describes, so a value can occasionally be off by several times what they show, above all where many bands cross near an edge, as in a supercell."}, "notes": ["Each mass is that of one parabolic band with as many holes and the same conductivity or Seebeck coefficient.", "The values without an axis are for grains of all orientations side by side.", "While one sign of carrier conducts, the coefficient depends on how the relaxation time changes with energy, and not on its length. The second set of values has scattering in proportion to the density of states, which in doped crystals missed measurements by more, nearly always falling short, and sometimes had the wrong sign.", "Doping only moves the Fermi level in the static crystal's bands, which is crude at 10²¹ per cm³. Phonon drag and polarons are left out, and whether the crystal can be so doped or so heated isn't calculated.", "The remaining notes are on the crystal's structure and ground state.", "The gap in r²SCAN+rVV10 is typically 20 to 30% too narrow, by our tests."], "caution": "Some of these results are doubtful; see the notes after them.", "structure": {"cell": {"a": 4.161, "c": 9.533}, "sites": [["Hg", "3a", 0.277, 0, "2/3"], ["S", "3b", 0.5075, 0, "1/6"]], "relaxed_in": "r²SCAN+rVV10", "starting_structure": "a measured one from the Crystallography Open Database"}, "values": {"net_doping_per_cm3": [1e+18, 1e+19, 1e+20, 1e+21], "seebeck_coefficient_microvolt_per_K": {"300 K": [631, 433, 242, 84], "600 K": [718, 520, 323, 137], "900 K": [761, 563, 365, 172]}, "seebeck_coefficient_with_scattering_by_density_of_states_microvolt_per_K": {"300 K": [583, 385, 195, 67], "600 K": [677, 479, 284, 111], "900 K": [722, 526, 328, 140]}, "seebeck_coefficient_by_axis_microvolt_per_K": {"a": {"300 K": [635, 437, 246, 87], "600 K": [722, 524, 327, 139], "900 K": [764, 566, 368, 174]}, "c": {"300 K": [616, 419, 226, 67], "600 K": [700, 502, 305, 125], "900 K": [746, 548, 351, 162]}}, "conductivity_over_relaxation_time_1e18_per_ohm_m_s": {"300 K": [0.016, 0.16, 1.6, 16], "600 K": [0.015, 0.15, 1.5, 15], "900 K": [0.015, 0.15, 1.5, 14]}, "conductivity_over_relaxation_time_by_axis_1e18_per_ohm_m_s": {"a": {"300 K": [0.019, 0.19, 1.9, 20], "600 K": [0.019, 0.19, 1.9, 19], "900 K": [0.018, 0.18, 1.8, 18]}, "c": {"300 K": [0.0097, 0.097, 0.94, 7.5], "600 K": [0.0082, 0.081, 0.8, 7.0], "900 K": [0.0072, 0.072, 0.71, 6.5]}}, "undoped_seebeck_coefficient_microvolt_per_K": {"900 K": -564}, "undoped_seebeck_coefficient_with_scattering_by_density_of_states_microvolt_per_K": {"900 K": -921}, "undoped_seebeck_coefficient_by_axis_microvolt_per_K": {"a": {"900 K": -386}, "c": {"900 K": -836}}, "undoped_conductivity_over_relaxation_time_1e18_per_ohm_m_s": {"900 K": 0.00036}, "undoped_conductivity_over_relaxation_time_by_axis_1e18_per_ohm_m_s": {"a": {"900 K": 0.00033}, "c": {"900 K": 0.00042}}, "undoped_carriers_of_each_sign_per_cm3": {"900 K": 5100000000000000.0}, "fermi_level_below_the_valence_band_top_eV": {"300 K": [-0.13, -0.07, 0.0, 0.11], "600 K": [-0.31, -0.19, -0.06, 0.1], "900 K": [-0.51, -0.33, -0.14, 0.07]}, "conductivity_mass_in_electron_masses": {"300 K": [1.8, 1.8, 1.8, 1.8], "600 K": [1.8, 1.8, 1.8, 1.9], "900 K": [1.9, 1.9, 1.9, 2.0]}, "seebeck_mass_in_electron_masses": {"300 K": [2.9, 2.9, 3.0, 2.9], "600 K": [2.9, 2.9, 2.8, 2.7], "900 K": [2.7, 2.7, 2.6, 2.5]}, "highest_power_factor_over_relaxation_time_1e10_W_per_m_K2_s": {"300 K": 13, "600 K": 29, "900 K": 42}, "doping_at_that_power_factor_per_cm3": {"300 K": 5e+20, "600 K": 8e+20, "900 K": 1e+21}, "seebeck_coefficient_at_that_power_factor_microvolt_per_K": {"300 K": 132, "600 K": 157, "900 K": 172}, "gap_of_these_bands_eV": 1.64}, "ground_state": {"method": "r²SCAN+rVV10", "program": "dft", "energy_above_hull_meV_per_atom": 0, "magnetic_order": "none"}, "notes_on_the_results": {"notes": ["The bands have a gap of 1.64 eV, against a gap of 1.66 eV without spin–orbit coupling.", "Within 0.3 eV of their top, the valence bands have maxima at a point near k = (0.08, 0, 0.4) (one valley, with one spin), at a point near k = (0, 0, 0.29) (2 valleys, with one spin, 0.03 eV lower), at A (one valley, 0.07 eV lower), at Γ (one valley, 0.07 eV lower) and further off at other points. Here k is in the reciprocal axes of the conventional cell. Valleys with a barrier of under 15 meV between them count as one. Where the coupling parts the spins, a valley that is named for a point may lie beside it. Where two bands cross, the interpolation can make the crossing look like a valley.", "The sums count the calculated bands' states within 1.2 eV of the band edges, with BoltzTraP2's limit on the Fermi function's argument (fd._FD_XMAX) set to 60. For the second set, our script finds the mean squared velocity at each energy in bins of 0.005 meV, on up to eight randomly shifted k-meshes.", "BoltzTraP2 interpolated the bands from 318 k-points that symmetry leaves distinct, and misses further points near the edges by about 1 meV. The crystal's lattice planes lie up to 9.5 Å apart, so each k-point near a band edge was put on a line of 16 across the zone, at right angles to those planes. As a check, the sums were repeated with lines of half as many, and with a Fourier series that is smoother from one line to the next, each time with other random shifts. That changes the given tables of Seebeck coefficients and conductivities by 2% or less, with a coefficient's size taken as at least 86 μV/K and at most 500.", "The undoped values hang on the gap, and the coefficient above all on the assumption that electrons and holes have the same relaxation time. At 900 K they hold only for a perfect crystal, since a real one's defects can outnumber so few carriers. At 300 and 600 K so few carriers cross the gap that they aren't given.", "The highest power factor is sought among the dopings of 10¹⁷ to 10²¹ per cm³ that give the coefficient the carriers' own sign, and leave the Fermi level within 0.5 eV of the gap. At 900 K it is still rising at one of those limits."]}, "run_times": {"this_property": ["r²SCAN single point, 2 runs (6 atoms): 4 s (72 k-points) and 8 s (300 k-points) on 4 vCPUs (Intel Xeon).", "r²SCAN single point with band energies, 3 runs (6 atoms, 72 k-points): from 7 s (bands at 12 k-points) to 16 s (bands at 69 k-points) on 4 vCPUs (Intel Xeon), summing to 32 s.", "r²SCAN+SOC single point with band energies, 2 runs (6 atoms, 72 k-points): 26 s (bands at 40 k-points) and 30 s (bands at 82 k-points) on 16 vCPUs.", "r²SCAN+SOC single point with band energies, 2 runs (6 atoms, 72 k-points): 43 s (bands at 18 k-points) and 2.6 min (bands at 212 k-points) on 4 vCPUs (Intel Xeon).", "BoltzTraP2, band interpolation and Boltzmann transport, 3 runs (6 atoms, 12 bands): from 18 s to 22 s (both of those: 318 irreducible k-points) on 4 vCPUs (AMD EPYC), summing to 60 s.", "BoltzTraP2, band interpolation and search for valleys (6 atoms, 12 bands, 112 irreducible k-points): 5 s on 4 vCPUs (AMD EPYC).", "Together these used 35 vCPU-minutes."]}}